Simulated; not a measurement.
{"formula": "LiSrBO3", "space_group": "P2_1/c", "property": "spin–orbit splittings at the band edges", "method": {"name": "r²SCAN with spin–orbit coupling", "program": "dft", "known_error": "In our tests on 11 semiconductors with no atom heavier than tellurium, r²SCAN's split-off energies were typically 5% under the measured ones (in Carrier and Wei, arXiv:cond-mat/0403409), while its gaps are usually too narrow, and its spin splittings have had only one test against measurement (Sakano et al., arXiv:1205.3005)."}, "notes": ["The bands, and so the gap, were made self-consistent with spin–orbit coupling, with no atom moved.", "The crystal has an inversion, which with time reversal keeps every level twofold, so no band's spins are split.", "Coordinates of k are in the reciprocal axes of the conventional cell.", "The remaining notes are on the crystal's structure and ground state.", "The gap in r²SCAN is typically 20 to 30% too narrow, by our tests."], "values": {"r²SCAN_gap_without_the_coupling_eV": 5.16, "r²SCAN_gap_with_the_coupling_eV": 5.16, "valence_top_at": "zone-boundary point k = (0.5, 0, 0)", "conduction_bottom_at": "Γ", "valence_spin_splitting_meV": 0, "valence_spin_splitting_coefficient_α_eV_Å": 0, "conduction_spin_splitting_meV": 0, "conduction_spin_splitting_coefficient_α_eV_Å": 0}, "measured": ["Measured on LiSrBO3 (P21/c): optical gap 5.81 eV (powder, sol-gel phosphor host, Gd-doped samples studied, diffuse reflectance).", "Measured on LiSrBO3 (P21/c): optical gap 5.81 eV (powder, Gd-doped phosphor study, sol-gel, diffuse reflectance)."], "structure": {"cell": {"a": 6.478, "b": 6.699, "c": 7.682, "beta": 122.64}, "sites": [["Li", "4e", 0.0915, 0.0918, 0.1937], ["Sr", "4e", 0.3347, 0.6238, 0.135], ["B", "4e", 0.2359, 0.135, 0.9256], ["O", "4e", 0.0582, 0.1123, 0.7168], ["O", "4e", 0.2574, 0.5098, 0.5621], ["O", "4e", 0.3851, 0.1997, 0.4924]], "relaxed_in": "r²SCAN", "starting_structure": "a measured one from the Crystallography Open Database"}, "ground_state": {"method": "r²SCAN", "program": "dft", "energy_above_hull_meV_per_atom": 0, "magnetic_order": "none"}, "notes_on_the_results": {"notes": ["Without the coupling, neither edge is a threefold level that lies clear of the other bands, so no split-off energy is given."]}, "run_times": {"this_property": ["r²SCAN+SOC single point with band energies (24 atoms, 36 k-points, with a search for the band edges over many further k-points): 10 s on 16 vCPUs (AMD EPYC)."]}}